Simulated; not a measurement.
{"formula": "La4Ir2Cu", "space_group": "C2/m", "property": "optical response and colour of a metal", "method": {"name": "r²SCAN", "program": "dft", "known_error": "In our tests on 21 metals, its reflectance near 633 nm missed the measured one by 4 percentage points in the median, but by 19 to 28 in copper, TiN and AuAl₂, and in an earlier test by 38 in VN."}, "notes": ["The spectrum is that of independent particles, without local fields or spin–orbit coupling. The free electrons' damping isn't calculated, but taken as 0.1 eV. The transitions between bands are smeared by 0.1 eV, and their lifetimes, which would smooth peaks and dips, are left out.", "A reflectance is a flat surface's at normal incidence, and the colour is that of its mirror reflection in daylight. They and ε are means over polarisations. The film is free-standing and has that mean ε, and the sunlight is AM1.5G. The sphere is far smaller than the wavelength, and a value for a range is a mean over photon energy. The dip is the lowest clear local minimum from 390 to 750 nm, and its place is only rough.", "r²SCAN misplaces the f levels of La, so the transitions from or to them are unreliable.", "The lowest plasmon is taken as the first energy at which ε₁ rises through zero with an ε₂ under 2, or under 5 if that zero is sharp. The strongest peak of energy loss can lie far higher. Over 8 eV ε₁ often grazes zero, so the plasmon can be many eV wide, and another zero could have counted. Its energy hasn't been tested against measurement."], "structure": {"cell": {"a": 14.047, "b": 4.388, "c": 7.562, "beta": 119.48}, "sites": [["La", "4i", 0.1553, 0, 0.7918], ["La", "4i", 0.3827, 0, 0.6712], ["Ir", "4i", 0.2114, 0, 0.2199], ["Cu", "2a", 0, 0, 0]], "relaxed_in": "r²SCAN", "starting_structure": "a calculated one from the Alexandria database"}, "values": {"unscreened_plasma_energy_of_free_electrons_eV": 2.75, "least_unscreened_plasma_energy_over_polarisations_eV": 2.51, "polarisation_of_plasmon_and_onset": "in the direction in which the crystal conducts best", "lowest_plasmon_eV": 11.34, "interband_onset_eV": null, "reflectance_percent": {"450 nm": 39, "550 nm": 45, "633 nm": 50, "650 nm": 51}, "permittivity_at_633_nm": {"ε1": -1.6, "ε2": 14}, "dip_in_reflectance": {"wavelength_nm": 460, "reflectance_percent": 38}, "interband_ε2": {"0.5 eV": 67, "0.75 eV": 45, "1 eV": 34, "1.25 eV": 26, "1.5 eV": 19, "2 eV": 13, "3 eV": 11, "5 eV": 7.7}, "plasmonic_quality_−ε1/ε2_at_633_nm": 0.12, "colour_CIELAB": {"L*": 73, "a*": 4, "b*": 7, "C*": 8}, "sunlight_absorbed_by_an_opaque_piece_percent": 46, "daylight_through_a_10_nm_film_percent": 37, "width_of_hyperbolic_range_eV": 0.0, "absorption_of_a_small_sphere_in_water_um2_per_um3": {"400 to 700 nm": 19, "700 to 1350 nm": 6.6}, "mean_interband_ε2_from_800_to_2500_nm": 36}, "ground_state": {"method": "r²SCAN", "program": "dft", "energy_above_hull_meV_per_atom": 25, "magnetic_order": "none"}, "notes_on_the_results": {"notes": ["The free electrons' plasma energy is 2.75 eV (3.1 at 9° from a, 2.6 nearly perpendicular to the ab plane and 2.5 along b). The plasmon is given for light polarised in the direction in which the crystal conducts best. That polarisation's ε₁ first rises through zero at 2.17 eV, but with an ε₂ of 12 that is too damped to count as a plasmon. The lowest zero that is sharp, or has little loss, is the plasmon at 11.34 eV.", "Up to 8 eV, the mean ε₂ of the transitions between bands has a local peak of 13 at 3.3 eV. For light polarised in the direction in which the crystal conducts best, the ε₂ of the transitions between bands is already over 1 at 0.3 eV, the lowest energy that is looked at, so no onset is given. A clear window, in which it stays under 1 just above the plasmon, is looked for only where the plasmon lies under 5 eV.", "At 633 nm, by axis, ε is −3.9 + 13i at 19° from a, −1.3 + 14i along b and 0.34 + 14i at 48° from c. Depending on the polarisation, the reflectance runs from 48 to 54%, a contrast of 6 points.", "The absorption of a small sphere of it in water has no strong, clear peak between 0.5 and 5 eV, but rises to 70 μm² per μm³ by 5 eV. The sphere's plasmon needs ε₁ near −3.5 and a small ε₂.", "From 2.38 eV to 4.04 eV, ε₁ is negative for one polarisation and positive for another, and that is the widest of several such stretches. But to count as hyperbolic it has to be larger in size than ε₂ in both, and no such range is 0.05 eV wide. Within that stretch it comes nearest at 2.84 eV, where ε is −1.7 + 12i at 43° from a and 6.0 + 8.8i along b."]}, "run_times": {"this_property": ["r²SCAN single point with independent-particle optics (7 atoms, 300 k-points, 150-point k-mesh for the optics, 164 bands, k·p interpolation between the k-points): 92 s on 4 vCPUs (AMD EPYC)."]}}